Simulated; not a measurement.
{"formula": "WTe2I", "space_group": "Pmmn", "property": "relaxed structure and formation energy", "method": {"name": "r²SCAN+rVV10", "program": "dft", "known_error": "On layered crystals in our tests, it missed measured formation enthalpies by 0.08 eV per atom and volumes by 1.9% on average. Its competing phases and elements may have used any of our builds. Put on one zero, their energies agreed within 0.13 meV per atom in nine of ten, but about one magnetic run in fifty ended in another state."}, "notes": ["A learned potential took the relaxation's first steps, and DFT finished it. No distortion of lower symmetry was looked for, except any that an order of spins or orbitals brings, so the crystal may be unstable against one.", "The values with spin–orbit coupling rest on a further run, with no atom moved. All the others leave it out.", "The hull is built from a list of measured and predicted phases of these elements, in the same method. Most of those were relaxed by a learned potential and then loosely by DFT, which in a few left the potential's cell as it was.", "In our tests the cohesive energies of 22 transition metals missed by 0.4 eV per atom on average, and a compound carries its elements' errors in proportion.", "The states at the Fermi level are averaged over about 0.1 eV.", "A label such as Te1 counts that element's sites, in the structure's order.", "The formation energy is relative to bcc W, trigonal Te and solid I₂.", "Our list of phases has no other structure of this formula, so none was compared."], "values": {"formation_energy_eV_per_atom": -0.066, "energy_above_hull_meV_per_atom": 74, "cohesive_energy_eV_per_atom": 3.78, "band_gap_eV": 0.0, "states_at_fermi_level_per_eV_per_atom": 0.36, "unenhanced_sommerfeld_coefficient_mJ_per_K2_per_mol_of_atoms": 0.84, "density_g_per_cm3": 7.91, "volume_Å3_per_atom": 29.7, "magnetic_order": "none", "formation_energy_with_spin_orbit_eV_per_atom": -0.059, "band_gap_with_spin_orbit_eV": 0.0, "states_at_fermi_level_with_spin_orbit_per_eV_per_atom": 0.38, "dimensions_of_bonding": 2, "is_polar": false, "nearest_neighbours_Å": {"W–Te": 2.71, "I–I": 3.1}, "neighbours": {"W": "6 Te (2 at 2.71, 1 at 2.73 and 3 at 2.82 Å) and 4 W (2 at 2.83 and 2 at 3.50 Å) [WTe₆ octahedron, angles 77 to 117°]", "Te1": "3 W at 2.82 Å", "Te2": "3 W (2 at 2.71 and 1 at 2.73 Å)", "I1": "4 I (1 at 3.10, 1 at 3.14 and 2 at 3.50 Å)", "I2": "4 I (1 at 3.10, 1 at 3.14 and 2 at 3.50 Å)"}, "lowest_mixture_of_other_formulas": [{"formula": "WTe2", "space_group": "Pmn2_1", "share_of_atoms": 0.482, "formation_energy_eV_per_atom": -0.115, "structure_is_from": "the Materials Project"}, {"formula": "W3Te10I10", "space_group": "P-1", "share_of_atoms": 0.411, "formation_energy_eV_per_atom": -0.149, "structure_is_by_analogy": true}, {"formula": "WI2", "space_group": "Cmce", "share_of_atoms": 0.107, "formation_energy_eV_per_atom": -0.222, "structure_is_from": "the Materials Project"}], "energy_above_that_mixture_meV_per_atom": 74}, "structure": {"origin_choice": 2, "cell": {"a": 3.5, "b": 21.769, "c": 6.238}, "sites": [["W", "4e", 0.25, 0.0047, 0.1779], ["Te", "4e", 0.25, 0.0677, 0.5733], ["Te", "4e", 0.25, 0.5957, 0.9162], ["I", "2a", 0.25, 0.25, 0.3438], ["I", "2a", 0.25, 0.25, 0.8411]], "relaxed_in": "r²SCAN+rVV10", "before_relaxation": {"source": "a calculated one from the Open Quantum Materials Database", "space_group": "Pmmn", "origin_choice": 2, "cell": {"a": 3.489, "b": 22.734, "c": 6.295}, "sites": [["W", "4e", 0.25, 0.0045, 0.1784], ["Te", "4e", 0.25, 0.0656, 0.5714], ["Te", "4e", 0.25, 0.5926, 0.9178], ["I", "2a", 0.25, 0.25, 0.3326], ["I", "2a", 0.25, 0.25, 0.8315]]}}, "notes_on_the_results": {"notes": ["Through its 6 Te, W shares edges with 6 W. That count leaves out I.", "The strongest bonds, judged by their lengths, form layers, and the shortest contact between those is Te–I at 4.08 Å.", "No lower state came from starting with parallel or opposed spins."]}, "run_times": {"relaxation_and_ground_state": ["r²SCAN+rVV10 single point, 11 runs: from 18 s (16 atoms, 80 k-points, light settings) to 4.2 min (32 atoms, 48 k-points, spin-polarised, light settings) on 4 vCPUs, summing to 17 min.", "r²SCAN+rVV10 relaxation, 2 runs (16 atoms): 2.5 min (80 k-points, 8 steps) and 3.6 min (196 k-points, 6 steps) on 4 vCPUs (Intel Xeon).", "r²SCAN+rVV10 single point with band energies (16 atoms, 90 k-points, bands at 108 k-points): 2.5 min on 4 vCPUs (Intel Xeon Platinum 8375C).", "r²SCAN+rVV10 single point with density of states (16 atoms, 42 k-points, 336-point k-mesh for the density of states): 29 s on 4 vCPUs (AMD EPYC).", "r²SCAN+rVV10+SOC single point with density of states (16 atoms, 42 k-points, 336-point k-mesh for the density of states): 5 s on one H100 GPU.", "Together these used 1.7 vCPU-hours and 5 s of an H100."]}}